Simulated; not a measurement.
{"formula": "CsNpRuS3", "space_group": "P2_1/m", "property": "relaxed structure and formation energy", "method": {"name": "r²SCAN+rVV10", "program": "dft", "known_error": "On compounds of Pa to Cm in our tests, with or without rVV10, it missed over 50 measured formation enthalpies by 0.07 to 0.08 eV per atom and 147 volumes by 2.2% on average."}, "notes": ["A learned potential took the relaxation's first steps, and DFT finished it. No distortion of lower symmetry was looked for, except any that an order of spins or orbitals brings, so the crystal may be unstable against one.", "The values with spin–orbit coupling rest on a further run, with no atom moved and the spins started along c. All the others leave it out. With Pa to Cm we haven't tested the coupling's effect on the formation energy against measurement, and it can differ much between functionals and between programs.", "The hull is built from a list of measured and predicted phases of these elements, in the same method. Most of those were relaxed by a learned potential and then loosely by DFT, which in a few left the potential's cell as it was.", "In our tests the cohesive energies of 22 transition metals missed by 0.4 eV per atom on average, and a compound carries its elements' errors in proportion.", "In our tests the cohesive energies of Th to Cm missed by up to 1 eV per atom.", "The states at the Fermi level are averaged over about 0.1 eV.", "A label such as S1 counts that element's sites, in the structure's order.", "The formation energy is relative to bcc Cs, α-Np, hcp Ru and orthorhombic S₈.", "Our list of phases has no other structure of this formula, so none was compared.", "A partly filled 5f shell has several states in r²SCAN, and a calculation can end in one that is up to 0.1 eV per atom above the lowest, with another gap and another ranking of the magnetic orders.", "The moments on neptunium are the spins alone, without the orbital moment, which opposes the spin and is usually as large or larger. The real moments on neptunium, and their order, may be quite different, or they may vanish.", "Neptunium has no stable isotope, so this crystal is radioactive.", "r²SCAN+rVV10 can give a metal moments that are too large, or that the real one lacks, and can choose the wrong order."], "values": {"formation_energy_eV_per_atom": -1.345, "energy_above_hull_meV_per_atom": 125, "cohesive_energy_eV_per_atom": 4.95, "band_gap_eV": 0.0, "states_at_fermi_level_per_eV_per_atom": 0.22, "unenhanced_sommerfeld_coefficient_mJ_per_K2_per_mol_of_atoms": 0.52, "density_g_per_cm3": 5.66, "volume_Å3_per_atom": 27.74, "magnetic_order": "antiferromagnetic", "kind_of_order_is_decided_in_this_method": true, "net_moment_μB_per_formula_unit": 0.0, "formation_energy_with_spin_orbit_eV_per_atom": -1.329, "band_gap_with_spin_orbit_eV": 0.0, "states_at_fermi_level_with_spin_orbit_per_eV_per_atom": 0.2, "dimensions_of_bonding": 3, "is_polar": false, "nearest_neighbours_Å": {"Ru–S": 2.3, "Np–S": 2.72, "Cs–S": 3.48}, "neighbours": {"Cs": "7 S at 3.48 to 3.57 Å", "Np": "6 S (2 at 2.72, 2 at 2.74 and 2 at 2.79 Å) and 2 Ru at 3.36 Å [NpS₆ octahedron, angles 86 to 96°]", "Ru": "4 S (1 at 2.30, 2 at 2.32 and 1 at 2.36 Å), 2 Ru at 2.69 Å and 2 Np at 3.36 Å [RuS₄ tetrahedron, angles 105 to 118°]", "S1": "1 Ru at 2.36 Å, 2 Np at 2.72 Å and 3 Cs (1 at 3.50 and 2 at 3.56 Å)", "S2": "3 Np (1 at 2.74 and 2 at 2.79 Å) and 2 Cs at 3.48 Å", "S3": "3 Ru (1 at 2.30 and 2 at 2.32 Å), 1 Np at 2.74 Å and 2 Cs at 3.57 Å"}, "shortest_distances_of_other_pairs_Å": {"Cs–Ru": 3.91, "Cs–Cs": 3.98, "Np–Np": 3.98}, "lowest_mixture_of_other_formulas": [{"formula": "CsNpS2", "space_group": "P6_3/mmc", "share_of_atoms": 0.667, "formation_energy_eV_per_atom": -1.926, "structure_is_from": "Alexandria"}, {"formula": "RuS2", "space_group": "Pa-3", "share_of_atoms": 0.25, "formation_energy_eV_per_atom": -0.74, "structure_is_from": "the Materials Project"}, {"formula": "Ru", "share_of_atoms": 0.083}], "energy_above_that_mixture_meV_per_atom": 125}, "structure": {"cell": {"a": 9.405, "b": 3.977, "c": 9.527, "beta": 110.93}, "sites": [["Cs", "2e", 0.2017, 0.25, 0.2379], ["Np", "2e", 0.6723, 0.25, 0.1547], ["Ru", "2e", 0.0789, 0.25, 0.5893], ["S", "2e", 0.1326, 0.25, 0.8514], ["S", "2e", 0.5371, 0.25, 0.8482], ["S", "2e", 0.8202, 0.25, 0.4597]], "relaxed_in": "r²SCAN+rVV10", "before_relaxation": {"source": "a calculated one from the Alexandria database", "space_group": "P2_1/m", "cell": {"a": 9.397, "b": 3.945, "c": 9.738, "beta": 112.31}, "sites": [["Cs", "2e", 0.2072, 0.25, 0.2432], ["Np", "2e", 0.6741, 0.25, 0.1543], ["Ru", "2e", 0.0809, 0.25, 0.5948], ["S", "2e", 0.1364, 0.25, 0.8534], ["S", "2e", 0.5308, 0.25, 0.8531], ["S", "2e", 0.8158, 0.25, 0.4577]]}}, "notes_on_the_results": {"notes": ["Through its 6 S, Np shares edges with 4 Np and 2 Ru, and a corner with 1 Ru. Through its 4 S, Ru shares edges with 2 Np and 2 Ru, and corners with 1 Np and 2 Ru (Ru–S–Ru 118°). That count leaves out Cs.", "Its electrons could fill whole bands, but these overlap the next by at least 0.71 eV. r²SCAN puts the filled 5f levels of neptunium too high and the empty ones too low, which can close a gap."]}, "run_times": {"relaxation_and_ground_state": ["The learned potential PET-OMat, first guess at the structure, which DFT may not use (12 atoms): 8 s on 4 vCPUs (Intel Xeon).", "r²SCAN+rVV10 single point (12 atoms, 32 k-points, spin-polarised): 80 s on 4 vCPUs (AMD EPYC).", "r²SCAN+rVV10 single point, 15 runs (spin-polarised): from 33 s (12 atoms, 120 k-points, light settings) to 36 min (24 atoms, 160 k-points) on 16 vCPUs, summing to 89 min.", "r²SCAN+rVV10 relaxation (12 atoms, 120 k-points, spin-polarised, 9 steps): 8.2 min on 16 vCPUs (Intel Xeon).", "r²SCAN+rVV10 relaxation, 2 runs (24 atoms, spin-polarised): 26 min (60 k-points, 9 steps) and 49 min (160 k-points, 8 steps) on 32 vCPUs (Intel Xeon).", "r²SCAN+rVV10 relaxation, with its SCF unconverged, 2 runs (24 atoms, spin-polarised): 5.1 min (60 k-points) and 9.2 min (160 k-points) on 16 vCPUs (Intel Xeon).", "r²SCAN+rVV10 single point with band energies (24 atoms, 160 k-points, bands at 127 k-points, spin-polarised): 7.2 min on 16 vCPUs (Intel Xeon).", "r²SCAN+rVV10 single point with density of states (24 atoms, 30 k-points, 240-point k-mesh for the density of states, spin-polarised): 4.4 min on 16 vCPUs (Intel Xeon).", "r²SCAN+rVV10+SOC single point with density of states (24 atoms, 30 k-points, 240-point k-mesh for the density of states): 21 min on 16 vCPUs (Intel Xeon).", "Together these used 78 vCPU-hours."]}}